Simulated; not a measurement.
{"material": "amorphous Ca₅₀Si₅₀ oxide", "nominal_atomic_percent": {"Ca": 20.0, "O": 60.0, "Si": 20.0}, "how_its_cells_were_made": "The learned potential PET-MAD-S 1.6 cooled 6 melts of about 100 atoms (starting temperature 3700 to 4100 K) at 82 to 90 K/ps, with its pressure corrected to DFT's, to 45% of their starting temperature, and then to 300 K in a few ps. VASP, in r²SCAN+rVV10 without spin, then relaxed each glass's atoms and volume at 0 K. Springs kept the hot anions from pairing. So fast a quench leaves more disorder than a real glass has, and the composition may really crystallise or unmix.", "cell": "Number 4 of 6. One cell's values scatter about the glass's.", "atoms_in_the_cell": {"Ca": 20, "O": 60, "Si": 20}, "structure": {"method": "A learned potential's quench, last relaxed in r²SCAN+rVV10 by our DFT code.", "cubic_cell_side_angstrom": 11.106, "positions_angstrom": {"Ca": [[6.6, 9.49, 2.78], [3.42, 3.11, 4.03], [0.43, 2.66, 2.78], [0.0, 2.08, 6.96], [7.92, 6.28, 6.04], [6.36, 0.94, 6.71], [9.95, 10.82, 4.47], [5.03, 6.33, 4.22], [8.61, 5.74, 2.11], [3.51, 9.1, 1.59], [10.34, 5.86, 8.95], [3.78, 3.67, 10.96], [0.12, 10.66, 9.06], [9.54, 8.55, 0.33], [9.16, 0.92, 1.32], [0.65, 8.44, 6.47], [4.01, 9.37, 8.13], [2.72, 4.95, 7.29], [5.88, 4.09, 8.28], [6.43, 10.37, 10.68]], "O": [[9.81, 9.41, 7.79], [7.86, 1.66, 10.46], [6.08, 5.03, 6.14], [7.66, 10.38, 5.04], [6.81, 7.85, 4.65], [10.75, 10.52, 0.14], [4.62, 6.16, 0.4], [6.44, 6.39, 2.42], [8.5, 4.78, 4.08], [7.27, 2.7, 5.15], [0.03, 0.34, 2.52], [8.02, 8.42, 9.51], [3.03, 8.46, 6.18], [10.0, 7.52, 2.27], [8.02, 10.12, 1.19], [10.09, 6.17, 6.58], [1.05, 9.06, 1.95], [4.87, 2.69, 6.02], [0.62, 4.19, 7.17], [5.63, 8.48, 0.98], [10.64, 2.68, 0.67], [1.94, 4.37, 2.7], [4.02, 9.93, 10.39], [5.48, 7.56, 9.35], [7.46, 8.49, 7.0], [7.33, 10.65, 8.45], [8.26, 3.66, 0.9], [9.82, 1.25, 8.54], [0.53, 10.99, 6.02], [2.85, 7.53, 10.19], [7.44, 2.49, 7.99], [9.41, 2.12, 3.69], [1.4, 6.95, 3.3], [5.3, 9.69, 5.92], [4.21, 8.62, 3.71], [7.23, 6.61, 11.08], [6.43, 1.87, 1.44], [3.1, 10.79, 4.94], [4.93, 10.95, 2.09], [3.83, 2.44, 1.99], [2.19, 11.04, 0.82], [5.37, 4.12, 3.82], [1.38, 6.64, 8.14], [2.34, 0.82, 9.43], [10.09, 5.36, 0.15], [4.52, 0.48, 8.01], [0.09, 7.79, 10.07], [9.34, 3.58, 9.55], [2.29, 1.42, 6.93], [7.58, 5.96, 8.49], [4.4, 1.25, 11.02], [1.74, 9.21, 8.53], [3.57, 3.01, 8.66], [1.55, 1.85, 4.57], [4.04, 5.41, 9.08], [5.97, 3.65, 10.55], [9.66, 3.52, 5.94], [0.27, 4.93, 4.57], [10.95, 8.82, 4.37], [2.87, 5.38, 4.95]], "Si": [[1.67, 5.44, 3.85], [3.21, 0.17, 10.64], [8.69, 3.27, 4.57], [1.9, 0.61, 5.52], [5.91, 3.66, 5.24], [4.86, 1.33, 1.54], [4.2, 6.68, 10.0], [0.69, 10.56, 1.36], [7.09, 7.05, 9.5], [3.32, 1.5, 8.2], [9.73, 3.83, 0.04], [7.02, 2.81, 0.25], [6.84, 9.12, 5.62], [3.84, 9.32, 5.11], [8.6, 2.16, 9.01], [8.26, 9.39, 8.14], [0.21, 8.04, 3.02], [1.47, 7.79, 9.27], [10.73, 4.81, 6.06], [5.97, 6.92, 1.02]]}}, "density": {"method": "The volume that VASP's r²SCAN+rVV10 gave after the learned potential's quench.", "known_error": "It was 4% from the measured density (root mean square) in 45 oxide glasses and dense films.", "g_per_cm3": 2.82}, "thermal_conductivity": {"method": "Calculated by the harmonic theory of Allen and Feldman, in r²SCAN+rVV10 without spin, by our plane-wave PAW DFT code. That relaxed the cell's atoms again at its volume, to 0.003 eV/Å, and found its force constants by perturbation theory, at 500 eV and Γ. They were interpolated to 4×4×4 wavevectors, with the long-ranged forces of the Born charges. A mode's diffusivity sums its couplings to the others by the heat flux, and we gave that sum's delta function a Gaussian's standard deviation of 1.2 meV, which is four spacings of the lower half of the modes. The modes have Bose–Einstein statistics, and the structure is frozen at every temperature. Anharmonicity, the long free paths of sound waves, any electrons' heat and a film's interfaces are left out.", "known_error": "It usually reads low, and it failed its check on films. For about 55 bulk oxide glasses at room temperature, it gave a median 0.8 of the measured value, and 0.65 to 1.1 for eight in ten. About a quarter of those were measured as diffusivities, which we multiplied by our own heat capacities. For 19 oxide and nitride films the median was 0.8 too, but that range was 0.5 to 1.6, and it predicted the changes between one laboratory's films no better than assuming none. In–Zn and In–Ga–Zn oxides read 0.45 to 0.75, and no oxide of Hf or Zr could be checked. Other temperatures are nearly unchecked, and the cold values can be much lower still, as Si₃N₄'s was at 100 K.", "cautions": ["Some of these results are doubtful; see the notes after them."], "at_300_k_w_per_m_k": 0.818, "along_x_y_and_z_at_300_k_w_per_m_k": [0.898, 0.762, 0.795], "by_temperature_w_per_m_k": {"100 K": 0.471, "150 K": 0.621, "200 K": 0.713, "250 K": 0.774, "300 K": 0.818, "400 K": 0.876, "500 K": 0.911, "600 K": 0.934}, "notes_on_the_results": {"cautions": ["In this cell, some interpolated modes away from Γ are imaginary, and are left out."]}}, "dielectric_response": {"method": "Perturbation theory in r²SCAN+rVV10 by our DFT code, on a shifted 2×2×2 mesh, with the ions' part from the harmonic modes at Γ. One soft mode can dominate that part in a cell.", "known_error": "These weren't themselves checked against measurements. In 356 oxide cells both constants were a median 2% above those of a method in VASP, whose static constant erred by about 25% against measured oxides. That one was 1.6 to 1.8 times too high for five of nine films with much La or Zr, and only 0.4 to 0.6 of the four highest measured constants, those of Nb₂O₅, SrTa₂O₆, LaLuO₃ and a bismuth borate.", "electronic_dielectric_constant": 2.69, "static_dielectric_constant": 8.6, "mean_born_charges_e": {"Ca": 2.35, "O": -1.78, "Si": 2.99}}, "run_times": ["r²SCAN+rVV10 relaxation, perturbation theory with a field and Allen–Feldman sums in our DFT code (100 atoms): 419 s on 16 vCPUs (AMD EPYC)."]}